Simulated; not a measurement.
{"formula": "C5H12Br3Cu2N", "space_group": "P-1", "property": "spin–orbit splittings at the band edges", "method": {"name": "r²SCAN with spin–orbit coupling", "program": "dft", "known_error": "In our tests on 11 semiconductors with no atom heavier than tellurium, r²SCAN's split-off energies were typically 5% under the measured ones (in Carrier and Wei, arXiv:cond-mat/0403409), while its gaps are usually too narrow, and its spin splittings have had only one test against measurement (Sakano et al., arXiv:1205.3005)."}, "notes": ["The bands, and so the gap, were made self-consistent with spin–orbit coupling, with no atom moved.", "The crystal has an inversion, which with time reversal keeps every level twofold, so no band's spins are split.", "The remaining notes are on the crystal's structure and ground state.", "r²SCAN binds monovalent Cu in halides too weakly against divalent Cu and the metal, by 0.3 to 0.5 eV for each Cu atom in our tests against measurement. So it makes the real CuCl, CuBr and CuI unstable, and halides with less Cu too stable.", "r²SCAN+rVV10 puts Cu's and Ag's filled d levels too high, so such a compound's gap is typically 0.6 to 1.1 eV too narrow, and can close."], "values": {"r²SCAN_gap_without_the_coupling_eV": 2.46, "r²SCAN_gap_with_the_coupling_eV": 2.44, "valence_top_at": "Γ", "conduction_bottom_at": "Γ", "valence_spin_splitting_meV": 0, "valence_spin_splitting_coefficient_α_eV_Å": 0, "conduction_spin_splitting_meV": 0, "conduction_spin_splitting_coefficient_α_eV_Å": 0}, "structure": {"cell": {"a": 6.245, "b": 8.168, "c": 10.488, "alpha": 74.66, "beta": 88.91, "gamma": 84.34}, "sites": [["N", "2i", 0.1877, 0.271, 0.2285], ["H", "2i", 0.0456, 0.1702, 0.5529], ["H", "2i", 0.0556, 0.8654, 0.6682], ["H", "2i", 0.0714, 0.647, 0.6685], ["H", "2i", 0.1035, 0.3075, 0.1405], ["H", "2i", 0.1971, 0.4508, 0.473], ["H", "2i", 0.2627, 0.071, 0.4819], ["H", "2i", 0.2292, 0.5249, 0.2173], ["H", "2i", 0.2762, 0.1575, 0.2279], ["H", "2i", 0.3887, 0.2983, 0.5711], ["H", "2i", 0.4387, 0.4164, 0.1462], ["H", "2i", 0.4353, 0.7541, 0.6307], ["H", "2i", 0.4481, 0.5346, 0.6404], ["Cu", "2i", -0.0287, 0.881, 0.1073], ["Cu", "2i", 0.4479, 0.1277, 0.9002], ["C", "2i", 0.0366, 0.2366, 0.3429], ["C", "2i", 0.1609, 0.1913, 0.472], ["C", "2i", 0.2999, 0.3323, 0.4778], ["C", "2i", 0.3327, 0.4058, 0.231], ["C", "2i", 0.4541, 0.3613, 0.3612], ["Br", "2i", 0.1962, 0.3739, 0.8962], ["Br", "2i", 0.2759, 0.8637, 0.9116], ["Br", "2i", 0.266, 0.8506, 0.2644]], "relaxed_in": "r²SCAN+rVV10", "starting_structure": "a measured one from the Crystallography Open Database"}, "ground_state": {"method": "r²SCAN+rVV10", "program": "dft", "energy_above_hull_meV_per_atom": 60, "magnetic_order": "none"}, "notes_on_the_results": {"notes": ["Without the coupling, neither edge is a threefold level that lies clear of the other bands, so no split-off energy is given."]}, "run_times": {"this_property": ["r²SCAN single point, 2 runs (46 atoms): 10 s (24 k-points) and 24 s (72 k-points) on 16 vCPUs (AMD EPYC).", "r²SCAN single point with band energies, 2 runs (46 atoms, 24 k-points): 9 s (bands at 7 k-points) and 28 s (bands at 109 k-points) on 16 vCPUs (AMD EPYC).", "r²SCAN+SOC single point with band energies (46 atoms, 24 k-points, with a search for the band edges over many further k-points): 29 s on 16 vCPUs (AMD EPYC).", "Together these used 27 vCPU-minutes."]}}